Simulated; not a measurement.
{"formula": "La2Cu(SeO3)4", "space_group": "P2_1/c", "property": "magnetic ground state among collinear orders", "method": {"name": "r²SCAN+U (U = 3 eV on Cu)", "program": "dft", "known_error": "It can choose the wrong order, or give one to a crystal that really has none, and on three antiferromagnets of divalent Cu in our tests, r²SCAN with a U made the strongest coupling 1.3 to 1.9 times the measured one. Its competing phases and elements may have used one too. Put on one zero, their energies agreed within 0.13 meV per atom in nine of ten, but about one magnetic run in fifty ended in another state."}, "notes": ["The moments are spins alone, and a site's is that within a sphere whose radius is about 0.4 of its atom's shortest bond.", "A label such as O1 counts that element's sites, in the structure's order.", "In our tests on ten oxides and oxychlorides of divalent Cu, the gap in r²SCAN with a U missed measured ones by 0.4 eV on average, and was from 1.0 too narrow to 0.4 too wide."], "caution": "Some of these results are doubtful; see the notes after them.", "structure": {"cell": {"a": 10.631, "b": 7.149, "c": 8.437, "beta": 110.7}, "sites": [["La", "4e", 0.4158, 0.1682, 0.2631], ["Cu", "2a", 0, 0, 0], ["Se", "4e", 0.1279, 0.1713, 0.371], ["Se", "4e", 0.311, 0.6803, 0.3678], ["O", "4e", 0.0562, 0.1129, 0.8298], ["O", "4e", 0.1439, 0.1283, 0.1771], ["O", "4e", 0.2937, 0.2171, 0.4698], ["O", "4e", 0.3465, 0.6156, 0.5707], ["O", "4e", 0.3811, 0.5134, 0.2803], ["O", "4e", 0.4382, 0.6555, 0.9068]], "relaxed_in": "r²SCAN+U (U = 3 eV on Cu)", "starting_structure": "a calculated one from the Materials Project"}, "values": {"magnetic_order": "antiferromagnetic", "kind_of_order_is_decided_in_this_method": true, "net_moment_μB_per_formula_unit": 0.0, "site_moments_μB": {"Cu": [0.7, -0.7], "O1": [0.06, -0.06], "O2": [0.05, -0.05]}, "list_of_orders": [{"order": "the ground state's order (spins opposed in all of the Cu–Cu pairs at 5.53 Å, none at 7.15 Å and all at 10.58 Å)", "energy_meV_per_magnetic_atom": -1.0}, {"order": "spins opposed in all of the Cu–Cu pairs at 5.53 Å, none at 7.15 Å and none at 10.58 Å", "energy_meV_per_magnetic_atom": -1.0}, {"order": "spins opposed in half of the Cu–Cu pairs at 5.53 Å, all at 7.15 Å and half at 10.58 Å", "energy_meV_per_magnetic_atom": -0.5}, {"order": "spins opposed in half of the Cu–Cu pairs at 5.53 Å, none at 7.15 Å and half at 10.58 Å", "energy_meV_per_magnetic_atom": -0.5}, {"order": "parallel spins", "energy_meV_per_magnetic_atom": 0}]}, "ground_state": {"method": "r²SCAN+U", "program": "dft", "energy_above_hull_meV_per_atom": 0}, "notes_on_the_results": {"notes": ["By their coarse meshes of k-points, the list's energies can be several meV off.", "Spins are opposed in all of the Cu–Cu pairs at 5.53 Å and in none at 7.15 Å. The spins form alternating (001) layers, 3.9 Å apart.", "This is the lowest state found from seven collinear starts. The list's distances and energies, per Cu, are from rougher runs with fewer k-points, on the structure relaxed from parallel spins. With the full k-points, and relaxed only where that promised a gain, this state lies 1.0 meV per Cu below parallel spins. Relaxing this order promised next to no gain, so its structure is the one to which the parallel start relaxed. The list leaves out further states, from 0.0 up.", "The electrons with a U may settle in several states, and this is the lowest that a search found in this cell."]}}